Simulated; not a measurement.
{"formula": "ZrCoCuIn", "space_group": "F-43m", "property": "magnetocrystalline anisotropy and orbital moments", "method": {"name": "r²SCAN with spin–orbit coupling, in the projected form, by second variation, summed by tetrahedra", "program": "dft", "known_error": "On 20 ferromagnetic metals in our tests, given their measured structures and orders, it had the measured easy direction for 16 and the anisotropy constant within a factor of two for 10, but another order can reverse its sign. r²SCAN has no unique form for spins that can tilt. On 60 random magnets with small cells, in the DFT code but with smearing, older PAW data and coarser k-meshes, the spin–orbit part in its multicollinear form, which we trust less, differed from the projected form's by a median of 21%, and had the other sign for 6. In the projected form, second variation came within 10% of self-consistent runs for 56 of the 58 of those that had both."}, "notes": ["In the calculated order, spins are opposed in half of the Co–Co pairs at 4.50 Å and in all at 6.36 Å. The real crystal's pattern can be another.", "The anisotropy is for 0 K, and includes the dipolar energy. We haven't tested the orbital moments against measurements.", "The remaining notes are on the crystal's structure and ground state.", "r²SCAN puts the magnetic metals Cr, Fe and Co too low in energy beside many of their compounds, so one that has been made can seem unstable, most of all where that element is among its competing phases.", "r²SCAN can give a metal moments that are too large, or that the real one lacks, and can choose the wrong order."], "caution": "Some of these results are doubtful; see the notes after them.", "structure": {"cell": {"a": 6.364}, "sites": [["Zr", "4a", 0, 0, 0], ["Co", "4c", 0.25, 0.25, 0.25], ["Cu", "4d", 0.75, 0.75, 0.75], ["In", "4b", 0.5, 0.5, 0.5]], "relaxed_in": "r²SCAN", "starting_structure": "a calculated one from the Open Quantum Materials Database"}, "values": {"anisotropy_constant_MJ_per_m3": -0.052, "anisotropy_energy_meV_per_magnetic_atom": -0.021, "easy_plane_at_right_angles_to": "[1 −1 1]", "direction_is_clear_of_the_k_point_error": true, "orbital_moments_μB": {"spins along [1 −1 1]": {"Zr": -0.008, "Co": 0.066}, "spins along [110]": {"Zr": 0.0, "Co": 0.07}}}, "ground_state": {"method": "r²SCAN", "program": "dft", "energy_above_hull_meV_per_atom": 35, "magnetic_order": "antiferromagnetic"}, "notes_on_the_results": {"notes": ["Spin–orbit coupling is added to the collinear state by second variation. In r²SCAN the spin moments within atomic spheres are Zr ±0.04, Co ±1.63 μB.", "The spins lie in the plane at right angles to [1 −1 1]. Along [1 −1 1] they cost 0.0207 meV per magnetic atom more, so K = −0.052 MJ/m³, to within about 0.009 from the k-points and how they are summed. The order has less symmetry than the crystal, and this is for the domain whose spins are reversed by the shortest step along [101] and kept by that along [011].", "In meV per magnetic atom, the energy along [110] less that along [1 −1 1] is made of −0.0044 from spin–orbit coupling in second variation with smearing, −0.0072 from removing the smearing and −0.0091 from the dipolar fields between the atoms (without a sample's shape). Half the change in each element's spin–orbit energy is Zr −0.0264, Co −0.0080, Cu +0.0098, In +0.0201. That splits what two elements cause together equally between them, and would add up to the first part if second order were exact. The shares leave out what removing the smearing adds, so they are at best a rough guide to which element causes the anisotropy.", "Orbital moments are means over a site's atoms, projected on orthogonalised (Löwdin) atomic orbitals, in second variation, and positive where parallel to the atom's spin.", "The elements' parts nearly cancel, so second variation may be far off a self-consistent result.", "The dipolar part is summed over the spin density of the run without spin–orbit coupling. It leaves out each atom's field on itself, taking an atom to be all the points that lie nearest to it. With touching spheres as the atoms, it would be −0.0094 meV per magnetic atom, in place of −0.0091.", "In its projected form, r²SCAN sees the spin density only along the direction that is being tested, so a tilt of the spins away from that direction has no exchange field.", "The finest k-mesh has 2,560 points. The directions' energies are summed on it by tetrahedra, which have no smearing but converge more slowly with the k-mesh. The density, the spin and orbital moments and the elements' shares have a Gaussian smearing of 0.1 eV. The PAW data and the cutoff, of 561 eV, are the defaults of the DFT code.", "The remaining notes are on the crystal's structure and ground state.", "In its magnetic order, a distortion strains the crystal by up to 0.2% and shifts atoms by up to 0.01 Å, which is averaged out in the structure that is given."]}, "run_times": {"this_property": ["r²SCAN single point (8 atoms, 320 k-points, spin-polarised): 20 s on 4 vCPUs (Intel Xeon).", "NumPy and SciPy, dipolar sum over the spin density: 3 s on 4 vCPUs (Intel Xeon).", "r²SCAN single point with force-theorem magnetic anisotropy, continued from the converged state (8 atoms, 320 k-points, 2,560-point k-mesh for the non-self-consistent bands, spin-polarised): 3.7 min on 4 vCPUs (Intel Xeon).", "Together these used 16 vCPU-minutes."]}}